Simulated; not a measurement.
{"formula": "ZrTiCr2Fe2", "space_group": "Cm", "property": "Bader charges", "method": {"name": "r²SCAN, with Bader's analysis of the density", "program": "our DFT code", "known_error": "In our tests on over 100 crystals, our DFT code's and VASP's mean charges of an element differed by 0.01 e in the median, and by about 0.3 e at most, in perchlorates, where our DFT code's match a calculation with all the electrons."}, "notes": ["Sites are numbered by element in the order of the structure's list, and are given only where an element's atoms differ by 0.05 e or more.", "A Bader charge is not an oxidation state: in a salt it's usually smaller, and in an alloy it also counts how the atoms share the space.", "Our own script averages the atoms' charges, and gives any maximum of the density on a bond between two like atoms of a non-metal or metalloid to those atoms.", "Electrons between the atoms, as in an electride, count as an atom's unless the density has a maximum there.", "The remaining notes are on the crystal's structure and ground state.", "r²SCAN puts the magnetic metals Cr, Fe and Co too low in energy beside many of their compounds, so one that has been made can seem unstable, most of all where that element is among its competing phases.", "r²SCAN can give a metal moments that are too large, or that the real one lacks, and can choose the wrong order."], "structure": {"cell": {"a": 8.68, "b": 4.983, "c": 7.918, "beta": 89.41}, "sites": [["Zr", "2a", 0, 0, 0], ["Zr", "2a", 0.3344, 0, 0.8672], ["Ti", "2a", -0.0015, 0, 0.3773], ["Ti", "2a", 0.3318, 0, 0.4882], ["Cr", "2a", 0.6668, 0, 0.9225], ["Cr", "2a", 0.6647, 0, 0.4384], ["Cr", "4b", 0.0807, 0.2406, 0.6671], ["Fe", "2a", 0.497, 0, 0.1917], ["Fe", "2a", 0.8346, 0, 0.6701], ["Fe", "4b", 0.2495, 0.247, 0.1916]], "relaxed_in": "r²SCAN", "starting_structure": "a calculated one from the Alexandria database"}, "values": {"mean_charges_e": {"Zr": 1.25, "Ti": 1.25, "Cr": -0.38, "Fe": -0.87}, "charges_of_unlike_sites_e": {"Cr1": -0.34, "Cr2": -0.33, "Cr3": -0.43, "Fe1": -0.8, "Fe2": -1.08, "Fe3": -0.79}, "mean_basin_volumes_Å3": {"Zr": 14.6, "Ti": 11.0, "Cr": 14.4, "Fe": 15.6}}, "ground_state": {"method": "r²SCAN", "program": "our DFT code", "energy_above_hull_meV_per_atom": 147, "magnetic_order": "antiferromagnetic"}, "run_times": {"this_property": ["Our DFT code, r²SCAN single point with Bader charges (24 atoms, 300 k-points, spin-polarised): 6.7 min on 16 vCPUs (Intel Xeon)."]}}